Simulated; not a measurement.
{"property": "how strain changes a point defect's energies", "host": "fcc Pt", "formula": "Pt", "defect": "Sc on a site of Pt", "symbol": "Sc_Pt", "method": "Plane-wave PAW DFT, in a supercell of 108 sites with 6×6×6 k-points, Methfessel–Paxton smearing of 0.2 eV and the defect's own symmetry, at 0 K and without vibrations, dispersion or spin–orbit coupling. It started on that site and was rattled and relaxed, and no other site was searched. PBEsol relaxed the atoms to 0.005 eV/Å without strain, and to 0.01 at each strain of the series. r²SCAN and RPBE each moved the atoms again, without strain. Each method has its own lattice and elastic constants, and its cutoff's middle is 390 eV in PBEsol, 570 eV in r²SCAN and 390 eV in RPBE. Each relaxed cell was searched for lower electronic states of that symmetry. A strained one starts from the unstrained structure and magnetic order, so another form may come lower under strain. Dipoles come from the stress less the perfect supercell's, averaged over the defect's own symmetry.", "known_error": "On about 4×4×4 k-points the main method (PBEsol, or RPBE in Fe, Co and Ni) missed 63 measured volumes of solutes and vacancies in elemental metals by just over 25% of their mean size on average, with every clear sign right, which narrowly fails a mark that was set beforehand. It was worst in iron and for both vacancies that were checked, whose contractions came out about twice the measured ones. No compound was checked. The series' departures from straight lines depend on the k-mesh, and are unsure.", "definitions": "Strain and stress are positive in tension. The conventional cell's a lies along x and its b in the plane of x and y, and tensors are listed as xx, yy, zz, yz, xz and xy. The elastic dipole is minus the formation energy's slope in the strain, with the atoms' chemical potentials fixed. The relaxation volume is that energy's slope in the pressure, where 1 Å³ is 6.24 meV/GPa. It's the crystal's change of volume at a fixed number of sites. An atom's listed neighbours are only its nearest, and may leave out bonds that are over about a tenth longer. Under biaxial strain the crystal is a film on the named plane with a free face, and under uniaxial stress a bar along the named direction with free sides, both by linear elasticity.", "notes": ["r²SCAN has no value for the defect, since the perfect supercell fell into another electronic state."], "host_crystal": {"space_group": "Fm-3m", "a_b_c_Å": {"PBEsol": [3.918, 3.918, 3.918], "r²SCAN": [3.94, 3.94, 3.94], "RPBE": [3.992, 3.992, 3.992]}, "volume_per_atom_Å3": {"PBEsol": 15.03, "r²SCAN": 15.29, "RPBE": 15.91}, "bulk_modulus_GPa": {"PBEsol": 288, "r²SCAN": 272, "RPBE": 231}, "elastic_constants_in_PBEsol_GPa": {"C11": 359, "C12": 253, "C44": 76}}, "structure_in_PBEsol": {"point_group_within_0.04_Å": "m-3m", "in_words": "One Sc has 12 Pt at 2.76 Å, and lies on a site of Pt, which in the perfect crystal has 12 neighbours at a mean 2.77 Å.", "nearest_atoms_Å": ["Sc 0.00 0.00 0.00", "Pt 1.95 1.95 0.00", "Pt 1.95 0.00 1.95", "Pt 1.95 0.00 -1.95", "Pt -1.95 1.95 0.00", "Pt -1.95 -1.95 0.00", "Pt 0.00 -1.95 -1.95", "Pt -1.95 0.00 1.95", "Pt 0.00 1.95 1.95", "Pt 0.00 -1.95 1.95", "Pt 1.95 -1.95 0.00", "Pt -1.95 0.00 -1.95", "Pt 0.00 1.95 -1.95"]}, "Bader_charges_and_volumes_in_PBEsol": "Sc +1.59 e and 8.9 Å³", "elastic_dipole_eV": {"PBEsol": [3.3, 3.3, 3.3, 0.0, 0.0, 0.0], "RPBE": [3.3, 3.3, 3.3, 0.0, 0.0, 0.0]}, "relaxation_volume_Å3": {"PBEsol": 1.8, "RPBE": 2.3}, "slopes_of_the_formation_energy": {"meV_per_%_of_biaxial_strain": {"(1 1 1)": {"PBEsol": -26, "RPBE": -25}}, "meV_per_%_of_strain_under_uniaxial_stress": {"[1 0 0]": {"PBEsol": -6, "RPBE": -6}}}, "agreement_of_the_methods": "Each of the defect's volumes and slopes has 2 methods. Of the 2 that aren't close to zero, they agree on every sign, and their range is a median 12% of the largest size.", "series_in_PBEsol": {"hydrostatic_pressure": {"volume_change_%": [-1.5, 0.0, 1.5], "pressure_GPa": [4.5, 0.0, -4.13], "defect": {"change_in_formation_energy_meV": [48, 0, -50], "mean_distance_from_Sc_to_its_12_nearest_Pt_Å": [2.743, 2.758, 2.771]}}, "biaxial_strain_on_(1 1 1)": {"strain_%": [-2.0, -1.0, 0.0, 1.0, 2.0], "stress_GPa": [-8.05, -3.65, 0.0, 3.17, 6.1], "volume_change_per_unit_strain": 0.78, "defect": {"change_in_formation_energy_meV": [93, 37, 0, -14, -6], "mean_distance_from_Sc_to_its_12_nearest_Pt_Å": [2.742, 2.75, 2.758, 2.766, 2.773]}}, "uniaxial_stress_along_[1 0 0]": {"strain_%": [-1.0, 0.0, 1.0], "stress_GPa": [-1.44, 0.0, 1.56], "volume_change_per_unit_strain": 0.17, "defect": {"change_in_formation_energy_meV": [6, 0, -5], "mean_distance_from_Sc_to_its_12_nearest_Pt_Å": [2.756, 2.758, 2.76]}}}, "run_times": ["PBEsol relaxation, in the DFT code (108 atoms): 116 s on 32 vCPUs (Intel Xeon).", "PBEsol relaxation and search for lower states of the perfect supercell, in the DFT code (108 atoms): 134 s on 32 vCPUs (AMD EPYC).", "PBEsol relaxation and search for lower states, in the DFT code (108 atoms): 574 s on 32 vCPUs (Intel Xeon).", "PBEsol relaxations and searches for lower states under strain of the perfect supercell, in the DFT code, 3 runs (108 atoms): 250 to 913 s each on 32 vCPUs (AMD EPYC).", "PBEsol relaxations and searches for lower states under strain, in the DFT code, 3 runs (108 atoms): 917 to 2,827 s each on 32 vCPUs (AMD EPYC, Intel Xeon).", "r²SCAN relaxation and search for lower states of the perfect supercell, in the DFT code (108 atoms): 487 s on 32 vCPUs (Intel Xeon).", "r²SCAN relaxation and search for lower states, in the DFT code (108 atoms): 2,165 s on 32 vCPUs (Intel Xeon).", "RPBE relaxation and search for lower states of the perfect supercell, in the DFT code (108 atoms): 155 s on 32 vCPUs (AMD EPYC).", "RPBE relaxation and search for lower states, in the DFT code (108 atoms): 702 s on 32 vCPUs (AMD EPYC)."]}